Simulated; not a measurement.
{"formula": "Co3FeSe4", "space_group": "Cm", "property": "electronic permittivity and Born charges", "method": {"name": "HSE06 perturbation theory, with the ions held, on the structure from r²SCAN, in its magnetic order", "program": "dft", "known_error": "In our tests of HSE06 on 15 magnetic insulators, beside four in which it gave no value or didn't finish, the electronic permittivity was typically 6% from the measured one, and no crystal's mean error was much over 10%, except in two compounds of Eu, whose values were 20 and 51% too high."}, "notes": ["HSE06, or a U, can also open a gap in a crystal that is really a metal, and an insulator's response then doesn't apply to it.", "The indices and the reflectance, at normal incidence, hold well below the gap and above the vibrations, and the polarisability is by Clausius and Mossotti's relation. A single permittivity is a mean over directions, and the single index and the reflectance follow from the mean electronic permittivity. The principal indices are listed lowest first, and the birefringence is their spread.", "Tensors have x along a and y in the plane of a and b, and a Born tensor is that of the atom at its site's listed position, with a row for each direction of the field. An element's sites are numbered in the structure's order.", "The structure's stability wasn't tested in HSE06.", "The remaining notes are on the crystal's structure and ground state.", "r²SCAN can give a metal moments that are too large, or that the real one lacks, and can choose the wrong order."], "caution": "Some of these results are doubtful; see the notes after them.", "structure": {"cell": {"a": 7.896, "b": 7.897, "c": 5.4, "beta": 91.39}, "sites": [["Co", "2a", 0, 0, 0], ["Co", "4b", 0.2312, 0.2527, 0.4992], ["Fe", "2a", 0.9783, 0, 0.5001], ["Se", "2a", 0.2404, 0, 0.747], ["Se", "2a", 0.7342, 0, 0.7578], ["Se", "4b", 0.4784, 0.2474, 0.2461]], "relaxed_in": "r²SCAN", "starting_structure": "a calculated one from the Alexandria database"}, "values": {"electronic_permittivity": 9.22, "refractive_index": 3.04, "principal_refractive_indices": [2.733, 2.739, 3.564], "birefringence": 0.832, "reflectance_below_the_gap": 0.255, "electronic_polarisability_Å3_per_formula_unit": 29.4, "electronic_permittivity_tensor": [[7.6, 0, -0.7], [0, 7.47, 0], [-0.7, 0, 12.6]], "born_charges_e": [{"site": "Co1", "mean": 1.63, "tensor": [[1.18, 0, -0.34], [0, 1.05, 0], [-1.12, 0, 2.65]]}, {"site": "Co2", "mean": 1.43, "tensor": [[1.7, 0.82, 0.04], [0.73, 1.71, 0.02], [0.03, -0.06, 0.87]]}, {"site": "Fe", "mean": 0.76, "tensor": [[1.14, 0, 0.16], [0, 1.29, 0], [0.11, 0, -0.16]]}, {"site": "Se1", "mean": -1.32, "tensor": [[-1.43, 0, 0.33], [0, -1.65, 0], [2.34, 0, -0.87]]}, {"site": "Se2", "mean": -1.02, "tensor": [[-0.99, 0, -0.44], [0, -1.72, 0], [-1.78, 0, -0.36]]}, {"site": "Se3", "mean": -1.45, "tensor": [[-1.64, 0.15, 0.11], [0, -1.19, 0.15], [0.2, -1.28, -1.5]]}]}, "ground_state": {"method": "r²SCAN", "program": "dft", "energy_above_hull_meV_per_atom": 39, "magnetic_order": "ferrimagnetic", "kind_of_order_is_decided_in_this_method": false}, "notes_on_the_results": {"notes": ["The crystal has no gap in r²SCAN, and a separate run found one of 1.42 eV in HSE06.", "Where the gap without exact exchange is narrow or closed, as it is here, HSE06's electronic permittivity can be far off.", "The remaining notes are on the crystal's structure and ground state.", "The crystal's relaxation began in space group P-43m with 8 atoms in the primitive cell, and didn't keep that symmetry.", "The magnetic order is undecided, since the lowest states are too close to rank with confidence.", "The ground state's bands, in r²SCAN, touch or overlap only slightly, and that functional can close a real gap."]}, "run_times": {"this_property": ["HSE06 single point (8 atoms, 48 k-points, spin-polarised): 2.6 min on 16 vCPUs (Intel Xeon).", "HSE06 DFPT permittivity and Born charges with their ground state (8 atoms, 48 k-points, further k-points of its own for the field's response, spin-polarised): 11 min on 32 vCPUs (Intel Xeon).", "Together these used 6.4 vCPU-hours."]}}